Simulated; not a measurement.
{"formula": "BaV(AsO4)2", "space_group": "C2/m", "property": "relaxed structure and formation energy", "method": {"name": "r²SCAN+U (U = 1 eV on V)", "program": "dft", "known_error": "On oxides and halides with a U in our tests, it missed measured formation enthalpies by 0.03 eV per atom and volumes by 1% on average. Its competing phases and elements may have used any of our builds. Put on one zero, their energies agreed within 0.13 meV per atom in nine of ten, but about one magnetic run in fifty ended in another state."}, "notes": ["A learned potential took the relaxation's first steps, and DFT finished it. No distortion of lower symmetry was looked for, except any that an order of spins or orbitals brings, so the crystal may be unstable against one.", "The hull is built from a list of measured and predicted phases of these elements, in the same method. Most of those were relaxed by a learned potential and then loosely by DFT, which in a few left the potential's cell as it was.", "The energies of the metals with a U, and of O₂, F₂ and Cl₂, each have a shift that is fitted to measured formation enthalpies.", "A label such as O1 counts that element's sites, in the structure's order.", "The formation energy is relative to bcc Ba, V's fitted energy, black As (not its usual form) and O₂'s fitted energy.", "Its gap is called direct or indirect in the zone of the magnetic cell, which is twice as large as the crystal's primitive cell and folds its bands.", "In our tests on six oxides and oxyhalides of Ti or V with one d electron, the gap in r²SCAN with a U was 0.1 to 0.7 eV too narrow in three, but about 0.8 too wide in the three whose measured gaps are only 0.1 to 0.2 eV.", "r²SCAN+U can choose the wrong magnetic order, or give one to a crystal that really has none.", "A U can give moments to a compound with one d electron that really has none, as it does the metal SrVO₃, and VO₂, whose ions really pair."], "caution": "Some of these results are doubtful; see the notes after them.", "structure": {"cell": {"a": 8.203, "b": 5.435, "c": 7.796, "beta": 95.17}, "sites": [["Ba", "2a", 0, 0, 0], ["V", "2c", 0, 0, 0.5], ["As", "4i", 0.3732, 0, 0.7], ["O", "4i", 0.2274, 0, 0.5316], ["O", "4i", 0.3124, 0, 0.8973], ["O", "8j", 0.0087, 0.2455, 0.3178]], "relaxed_in": "r²SCAN+U (U = 1 eV on V)", "before_relaxation": {"source": "a calculated one from the Alexandria database", "space_group": "C2/m", "cell": {"a": 8.406, "b": 5.513, "c": 7.923, "beta": 94.35}, "sites": [["Ba", "2a", 0, 0, 0], ["V", "2c", 0, 0, 0.5], ["As", "4i", 0.3692, 0, 0.7002], ["O", "4i", 0.2258, 0, 0.5325], ["O", "4i", 0.3096, 0, 0.8992], ["O", "8j", 0.0126, 0.2443, 0.3176]]}}, "values": {"formation_energy_eV_per_atom": -2.136, "energy_above_hull_meV_per_atom": 0, "band_gap_eV": 1.43, "gap_is_direct": false, "least_direct_gap_eV": 1.49, "density_g_per_cm3": 4.47, "volume_Å3_per_atom": 14.42, "magnetic_order": "antiferromagnetic", "kind_of_order_is_decided_in_this_method": true, "net_moment_μB_per_formula_unit": 0.0, "dimensions_of_bonding": 3, "is_polar": false, "nearest_neighbours_Å": {"As–O": 1.66, "V–O": 1.86, "Ba–O": 2.75}, "neighbours": {"Ba": "10 O (2 at 2.75, 4 at 2.81 and 4 at 3.19 Å)", "V": "6 O (2 at 1.86 and 4 at 1.95 Å) [VO₆ octahedron, angles 86 to 94°]", "As": "4 O (1 at 1.66, 1 at 1.69 and 2 at 1.70 Å) [AsO₄ tetrahedron, angles 107 to 118°]", "O1": "1 As at 1.69 Å and 1 V at 1.86 Å (As–O–V 137°)", "O2": "1 As at 1.66 Å and 3 Ba (1 at 2.75 and 2 at 3.19 Å)", "O3": "1 As at 1.70 Å, 1 V at 1.95 Å (As–O–V 132°) and 1 Ba at 2.81 Å"}, "shortest_distances_of_other_pairs_Å": {"Ba–V": 3.9}, "lowest_mixture_of_other_formulas": [{"formula": "BaAs2O6", "space_group": "P6_3/mcm", "share_of_atoms": 0.5, "formation_energy_eV_per_atom": -2.014, "structure_is_by_analogy": true}, {"formula": "V2O2(AsO4)", "space_group": "P2_12_12_1", "share_of_atoms": 0.25, "formation_energy_eV_per_atom": -2.12, "structure_is_from": "the Materials Project"}, {"formula": "BaVO2(AsO4)", "space_group": "P2_1/c", "share_of_atoms": 0.25, "formation_energy_eV_per_atom": -2.38, "structure_is_from": "the Materials Project"}], "energy_above_that_mixture_meV_per_atom": -4}, "measured": ["Measured on BaVAs2O8 (P21/c): volume 13.99 Å³/atom (diffraction)."], "notes_on_the_results": {"notes": ["Through its 10 O, Ba shares edges with 6 Ba, 2 V and 4 As, and corners with 2 As. Through its 6 O, V shares edges with 2 Ba, and corners with 6 As. Through its 4 O, As shares edges with 2 Ba, and corners with 1 Ba and 3 V.", "Another structure of this formula, a measured one (COD 2002810) in space group P2_1/c, lies 10 meV per atom above the crystal.", "The relaxed crystal is itself among the listed phases, one from Alexandria.", "Occupations of the d shells' natural orbitals, out of 1 for each spin, with U = 1 eV on V: V, majority 0.98, 0.34, 0.31, 0.23, 0.20 and minority 0.30, 0.28, 0.18, 0.17, 0.10.", "The electrons with a U may settle in several states, and this is the lowest that a search found in this cell."]}, "run_times": {"relaxation_and_ground_state": ["The learned potential PET-OMat, first guess at the structure, which DFT may not use (12 atoms): 11 s on 4 vCPUs (AMD EPYC).", "r²SCAN+U single point, 11 runs: from 6 s (12 atoms, 32 k-points, light settings) to 24 s (24 atoms, 16 k-points, spin-polarised, light settings) on 4 vCPUs, summing to 3.1 min.", "r²SCAN+U single point, 3 runs (spin-polarised): from 17 s to 45 s (both of those: 12 atoms, 240 k-points) on 16 vCPUs, summing to 91 s.", "r²SCAN+U search for the lowest filling of the orbitals, 2 runs (spin-polarised, light settings): 17 s (12 atoms, 18 k-points) and 20 s (24 atoms, 8 k-points) on 4 vCPUs (Intel Xeon).", "r²SCAN+U relaxation (12 atoms, 48 k-points, spin-polarised, 8 steps): 13 s on 16 vCPUs (AMD EPYC).", "r²SCAN+U single point with band energies, 3 runs (24 atoms, 120 k-points, spin-polarised): from 27 s (bands at 15 k-points) to 39 s (bands at 37 k-points) on 16 vCPUs (AMD EPYC), summing to 1.7 min.", "Together these used 71 vCPU-minutes."]}}